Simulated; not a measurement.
{"formula": "CaSi6N8", "space_group": "Imm2", "property": "second-order optical susceptibility", "method": {"name": "r²SCAN perturbation theory to third order, for the electrons at low frequency with the ions held", "program": "The DFT code for the response for the crystal's structure, with our own scripts for the figures over directions", "known_error": "In our tests on 17 crystals with gaps over 1.5 eV in r²SCAN, a main entry was typically 15% from the one measured with infrared light and at worst 3 times it, in NaNO₂, and small entries were far rougher."}, "notes": ["The response has local fields but no excitons, and keeps r²SCAN's own gap, which is about 3.7 eV on its k-mesh, though a mesh can miss the band edges.", "d is half of χ⁽²⁾, in Voigt's notation with x, y and z along a, b and c. Symmetry, and Kleinman's at low frequency, gives the entries that aren't listed, and all change sign in the inverted crystal.", "A powder's d is Kurtz and Perry's root mean square over orientations, which ignores phase matching. The largest d is a size, without its sign.", "The remaining notes are on the crystal's structure and ground state.", "The gap in r²SCAN is typically 20 to 30% too narrow, by our tests."], "structure": {"cell": {"a": 7.905, "b": 9.228, "c": 4.811}, "sites": [["Ca", "2a", 0, 0, 0], ["Si", "4d", 0, 0.3723, 0.4397], ["Si", "8e", 0.2025, 0.3386, 0.9307], ["N", "4c", 0.2112, 0, 0.3553], ["N", "4d", 0, 0.3154, 0.7854], ["N", "8e", 0.1803, 0.3016, 0.2839]], "relaxed_in": "r²SCAN", "starting_structure": "a guess, made by putting other elements into another crystal's structure, and relaxing or resizing it with learned potentials"}, "values": {"powder_d_pm_per_V": 1.52, "largest_d_with_pump_and_harmonic_polarised_alike_pm_per_V": 2.82, "light_polarised_for_that_d": "along c", "d_pm_per_V": {"d33": 2.82, "d32": -1.88, "d31": 0.2}, "refractive_indices_for_light_polarised": {"along a": 2.054, "along b": 2.052, "along c": 2.099}, "miller_ratio_pm_per_V": 0.043}, "ground_state": {"method": "r²SCAN", "program": "dft", "energy_above_hull_meV_per_atom": 43, "magnetic_order": "none"}, "notes_on_the_results": {"notes": ["Miller's ratio is the powder's d over the cube of the mean linear susceptibility. The run bounds its own numerical error at 0.01 pm/V in an entry of d, which leaves out the errors of the cutoff and the PAW data.", "The structure was relaxed with older ones."]}, "run_times": {"this_property": ["r²SCAN DFPT Raman tensors and χ⁽²⁾ with their ground state (15 atoms, 24 k-points, further k-points of its own for the field's response): 93 s on 16 vCPUs (Intel Xeon)."]}}